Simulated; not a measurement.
{"formula": "GaV4S8", "space_group": "F-43m", "property": "the elastic constants, and the bulk, shear and Young's moduli, in a hybrid", "method": {"name": "small strains in a hybrid, starting from the crystal as relaxed in HSEsol", "program": "dft", "run_in": "HSEsol", "in_general": "The crystal is strained slightly along each independent direction, in the hybrid that relaxed it and its own magnetic order. Each cell's atoms are relaxed on a coarse k-mesh, and r²SCAN's change of stress on a fine one corrects for that, except in a magnetic or correlated insulator, or where a strain nearly closes r²SCAN's gap. The moduli are Hill's means at 0 K. The DFT code relaxes the crystal and each strained cell's atoms, and gives the stresses. Our own scripts combine them and fit the constants."}, "caution": "Some of these results are doubtful; see the notes after them.", "values": {"bulk_modulus_in_GPa": null, "shear_modulus_in_GPa": null, "Young's_modulus_in_GPa": null}, "structure": {"cell": {"a": 9.707}, "sites": [["Ga", "4a", 0, 0, 0], ["V", "16e", 0.3893, 0.3893, 0.3893], ["S", "16e", 0.1353, 0.1353, 0.1353], ["S", "16e", 0.6256, 0.6256, 0.6256]], "relaxed_in": "HSEsol", "starting_structure": "a measured one from the Crystallography Open Database"}, "notes_on_the_results": {"notes": ["There are no reliable elastic constants in HSEsol. A strained cell lies 6.1 meV per atom lower than it would if its stress were linear in the strain, so the stresses give no reliable elastic constants. That can happen where a strain lets an open shell's orbitals or spins settle into another state, or where the crystal is near an instability.", "A linear fit to the stresses all the same gives, in GPa, C₁₁ = 101, C₁₂ = 66.1, C₄₄ = 41.6 (atoms relaxed under strains of about 1%, averaged over magnetic domains). By those the crystal would be mechanically unstable. These numbers may be far off, and don't count as results."]}, "run_times": {"this_calculation": ["HSEsol relaxation in a fixed cell for the elastic constants, 7 runs (26 atoms, 36 k-points, spin-polarised): from 12 min (2 steps) to 96 min (11 steps) on 32 vCPUs, summing to 7.3 h."]}}